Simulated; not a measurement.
{"formula": "RbAgBr6", "space_group": "P-1", "property": "effective masses", "method": {"name": "r²SCAN+rVV10 without spin–orbit coupling or phonons, as the bare bands' conductivity masses, averaged over each edge's carriers at 300 K", "program": "The DFT code and BoltzTraP2 26.3.1"}, "notes": ["A carrier's mass is the harmonic mean over directions.", "The distance to the next band is the least at one k-point, among the states within 0.1 eV of the edge.", "Values are capped at 50 mₑ. A heavier mass is only rough, and the interpolation's noise can make it far too light.", "Coordinates of k are in the reciprocal axes of the conventional cell.", "The remaining notes are on the crystal's structure and ground state.", "r²SCAN+rVV10 puts Cu's and Ag's filled d levels too high, so such a compound's gap is typically 1 to 2 eV too narrow, and can close."], "caution": "Some of these results are doubtful; see the notes after them.", "structure": {"cell": {"a": 5.268, "b": 8.022, "c": 8.339, "alpha": 116.91, "beta": 97.62, "gamma": 109.56}, "sites": [["Rb", "1a", 0, 0, 0], ["Ag", "1h", 0.5, 0.5, 0.5], ["Br", "2i", 0.0993, 0.5635, 0.9057], ["Br", "2i", 0.201, 0.0769, 0.4625], ["Br", "2i", 0.3287, 0.759, 0.6905]], "relaxed_in": "r²SCAN+rVV10", "starting_structure": "a calculated one from the Alexandria database"}, "values": {"electron_mass_mₑ": 0.37, "electron_masses_by_direction_mₑ": {"at 18° from [11−1]": 0.13, "at 17° from [011]": 3.5, "at 25° from [101]": "over 50"}, "electron_density_of_states_mass_mₑ": 3.1, "effective_density_of_conduction_states_at_300_K_per_cm3": 1.4e+20, "conduction_bottom_at": "zone-boundary point k = (0.5, −0.5, 0.5)", "distance_to_the_next_conduction_band_eV": 1.17, "hole_mass_mₑ": 1.2, "hole_masses_by_direction_mₑ": {"along [110]": 0.58, "at 19° from a": 1.3, "normal to the ab plane": "over 50"}, "hole_density_of_states_mass_mₑ": 2.6, "effective_density_of_valence_states_at_300_K_per_cm3": 1e+20, "valence_top_at": "zone-boundary point k = (0.5, −0.5, 0.5)", "distance_to_the_next_valence_band_eV": 0.41}, "ground_state": {"method": "r²SCAN+rVV10", "program": "dft", "energy_above_hull_meV_per_atom": 91, "magnetic_order": "none"}, "notes_on_the_results": {"notes": ["Electrons, whose edge lies at the zone-boundary point k = (0.5, −0.5, 0.5): 0.13 mₑ at 18° from [11−1], 3.47 at 17° from [011] and 89 at 25° from [101], with a harmonic mean of 0.37. Their density-of-states mass, with all bands and valleys, is 3.08 mₑ. At the edge's own wavevector, the next band lies 1.32 eV higher. Among the states within 0.1 eV of the edge, that vertical distance falls to about 1.17 eV.", "Holes, whose edge lies at the zone-boundary point k = (0.5, −0.5, 0.5): 0.58 mₑ along [110], 1.34 at 19° from a and 250 normal to the ab plane, with a harmonic mean of 1.22. Their density-of-states mass, with all bands and valleys, is 2.57 mₑ. At the edge's own wavevector, the next band lies 0.48 eV lower. Among the states within 0.1 eV of the edge, that vertical distance falls to about 0.41 eV.", "The gap of these bands, 1.22 eV, is well under HSE06's with spin–orbit coupling, 2.05, so a light band's mass is probably too light.", "The remaining notes are on the crystal's structure and ground state.", "The crystal's relaxation moved far from the starting structure."], "on_the_method": {"known_error": "These bands' gap is far from HSE06's, which our tests don't cover, and a light band's mass can then be off by a factor of two or more."}}, "run_times": {"this_property": ["r²SCAN+rVV10 single point with band energies, 5 runs (8 atoms, 45 k-points): from 4 s (bands at 101 k-points) to 7 s (bands at 320 k-points) on 16 vCPUs (AMD EPYC), summing to 29 s.", "r²SCAN+rVV10 single point with band energies (8 atoms, 45 k-points, bands at 1 k-point): 13 s on 4 vCPUs (Intel Xeon).", "BoltzTraP2, band interpolation and Boltzmann transport (8 atoms, 3 bands, 618 irreducible k-points): 6 s on 4 vCPUs (AMD EPYC).", "Together these used 9.0 vCPU-minutes."]}}